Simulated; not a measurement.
{"formula": "CsCuZrBr6", "space_group": "C2", "property": "relaxed structure and formation energy", "method": {"name": "r²SCAN+rVV10", "program": "dft"}, "notes": ["A learned potential took the relaxation's first steps, and DFT finished it. No distortion of lower symmetry was looked for, except any that an order of spins or orbitals brings, so the crystal may be unstable against one.", "The hull is built from a list of measured and predicted phases of these elements, in the same method. Most of those were relaxed by a learned potential and then loosely by DFT, which in a few left the potential's cell as it was.", "In our tests the cohesive energies of 22 transition metals missed by 0.4 eV per atom on average, and a compound carries its elements' errors in proportion.", "A label such as Br1 counts that element's sites, in the structure's order.", "Our list of phases has no other structure of this formula, so none was compared.", "r²SCAN binds monovalent Cu in halides too weakly against divalent Cu and the metal, by 0.3 to 0.5 eV for each Cu atom in our tests against measurement. So it makes the real CuCl, CuBr and CuI unstable, and halides with less Cu too stable.", "r²SCAN+rVV10 puts Cu's and Ag's filled d levels too high, so such a compound's gap is typically 1 to 2 eV too narrow, and can close."], "values": {"formation_energy_eV_per_atom": -1.41, "energy_above_hull_meV_per_atom": 71, "cohesive_energy_eV_per_atom": 3.61, "band_gap_eV": 1.97, "gap_is_direct": true, "least_direct_gap_eV": 1.97, "density_g_per_cm3": 3.98, "volume_Å3_per_atom": 35.6, "magnetic_order": "none", "dimensions_of_bonding": 3, "is_polar": true, "nearest_neighbours_Å": {"Cu–Br": 2.37, "Zr–Br": 2.61, "Cs–Br": 3.48}, "neighbours": {"Cs": "8 Br at 3.48 to 4.21 Å", "Cu": "4 Br (2 at 2.37 and 2 at 2.45 Å) and 1 Zr at 3.11 Å [CuBr₄ tetrahedron, angles 99 to 120°]", "Zr": "6 Br (2 at 2.61, 2 at 2.65 and 2 at 2.68 Å) and 1 Cu at 3.11 Å [ZrBr₆ octahedron, angles 85 to 96°]", "Br1": "1 Cu at 2.37 Å, 1 Zr at 2.65 Å (Cu–Br–Zr 76°) and 1 Cs at 3.53 Å", "Br2": "1 Cu at 2.45 Å, 1 Zr at 2.68 Å (Cu–Br–Zr 125°) and 1 Cs at 3.48 Å", "Br3": "1 Zr at 2.61 Å and 2 Cs at 3.81 and 4.21 Å"}, "lowest_mixture_of_other_formulas": [{"formula": "Cs2ZrBr6", "space_group": "Fm-3m", "share_of_atoms": 0.5, "formation_energy_eV_per_atom": -1.925, "structure_is_by_analogy": true}, {"formula": "ZrBr4", "space_group": "P2/c", "share_of_atoms": 0.278, "formation_energy_eV_per_atom": -1.582, "structure_is_by_analogy": true}, {"formula": "Cu3Br4", "space_group": "P-43m", "share_of_atoms": 0.194, "formation_energy_eV_per_atom": -0.405, "structure_is_from": "OQMD"}, {"formula": "Cu", "share_of_atoms": 0.028}], "energy_above_that_mixture_meV_per_atom": 71}, "structure": {"cell": {"a": 6.34, "b": 12.733, "c": 7.959, "beta": 94.09}, "sites": [["Cs", "2a", 0, 0, 0], ["Cu", "2b", 0, 0.4849, 0.5], ["Zr", "2b", 0, 0.7288, 0.5], ["Br", "4c", 0.2272, 0.589, 0.3443], ["Br", "4c", 0.2353, 0.8719, 0.3517], ["Br", "4c", 0.2388, 0.238, 0.2324]], "relaxed_in": "r²SCAN+rVV10", "before_relaxation": {"source": "a calculated one from the Alexandria database", "space_group": "C2", "cell": {"a": 6.652, "b": 12.984, "c": 8.151, "beta": 96.1}, "sites": [["Cs", "2a", 0, 0, 0], ["Cu", "2b", 0, 0.4661, 0.5], ["Zr", "2b", 0, 0.7161, 0.5], ["Br", "4c", 0.1974, 0.5751, 0.3384], ["Br", "4c", 0.2242, 0.8583, 0.3558], ["Br", "4c", 0.2326, 0.2283, 0.2412]]}}, "notes_on_the_results": {"notes": ["Through its 4 Br, Cu shares an edge with 1 Zr, and corners with 2 Zr. Through its 6 Br, Zr shares an edge with 1 Cu, and corners with 2 Cu. That count leaves out Cs.", "The formation energy is relative to bcc Cs, fcc Cu, ω-Zr (lower in r²SCAN+rVV10 than its usual form) and solid Br₂.", "No moments survive from a start with parallel spins.", "The band gap is direct, at the zone-boundary point k = (0, 1, 0). The valence bands are as high at the zone-boundary point k = (0, 1, 0.5), to within 0.01 eV. Here k is in the reciprocal axes of the conventional cell."], "on_the_method": {"known_error": "On compounds with a large volume per atom in our tests, it missed measured formation enthalpies by 0.06 eV per atom and volumes by 1.7% on average. Its competing phases and elements may have used any of our builds. Put on one zero, their energies agreed within 0.13 meV per atom in nine of ten, but about one magnetic run in fifty ended in another state."}}, "run_times": {"relaxation_and_ground_state": ["The learned potential PET-MAD, first guess at the structure, which DFT may not use (9 atoms): 13 s on 4 vCPUs (Intel Xeon).", "r²SCAN+rVV10 single point (9 atoms, 36 k-points, spin-polarised): 22 s on 4 vCPUs (Intel Xeon).", "r²SCAN+rVV10 relaxation, 2 runs (9 atoms): 13 s (120 k-points, 2 steps) and 17 s (36 k-points, 8 steps) on 16 vCPUs (Intel Xeon).", "r²SCAN+rVV10 single point with band energies (9 atoms, 36 k-points, bands at 68 k-points): 13 s on 16 vCPUs (Intel Xeon).", "r²SCAN+rVV10 single point with band energies (9 atoms, 36 k-points, bands at 20 k-points): 24 s on 4 vCPUs (Intel Xeon).", "Together these used 15 vCPU-minutes."]}}